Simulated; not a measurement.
{"formula": "La4GeSbN", "space_group": "Cmcm", "property": "Mössbauer parameters", "of": {"nucleus": "121Sb"}, "method": {"name": "r²SCAN+rVV10", "program": "dft", "known_error": "In our tests its isomer shifts missed 16 measured ones by 0.5 mm/s on average, and its quadrupole couplings missed 83 measured ones of various elements, three of them Sb's, by 10% in the median."}, "notes": ["The parameters are for atoms at rest. Velocities are for the γ ray of 37.13 keV. The coupling is eQVzz, for the ground level's tabulated quadrupole moment Q of −543 mb (Stone, IAEA, INDC(NDS)-0833, 2021).", "The hyperfine field rests on the calculated magnetic order, leaves out its orbital and dipolar parts, and isn't given as a value. At Sb in Pd₂MnSb it was 15% too large (Phys. Rev. C 13, OSTI 7362589).", "The isomer shift is against InSb, from the density at the nucleus by a straight line that is fitted to the measured shifts of 16 sites. In our tests that line put InSb itself at +0.47 mm/s, and not at zero. How well it ranks similar crystals hasn't been tested.", "Spin–orbit coupling is left out, which can move the gradients at and beside Sb. In our tests it moved some heavy elements' by next to nothing, and Bi's in Bi₂Se₃ by over half.", "The gradients are those of the magnetic state, whose order, uneven filling of the orbitals or slight distortion can give a site a gradient or an asymmetry that the structure's symmetry forbids.", "The remaining notes are on the crystal's structure and ground state.", "r²SCAN+rVV10 can give a metal moments that are too large, or that the real one lacks, and can choose the wrong order."], "caution": "The crystal's structure or ground state is in some doubt; see the notes after the results.", "structure": {"cell": {"a": 6.864, "b": 16.77, "c": 6.889}, "sites": [["La", "4c", 0, 0.0759, 0.25], ["La", "4c", 0, 0.4177, 0.25], ["La", "8d", 0.25, 0.25, 0], ["Ge", "4c", 0, 0.8855, 0.25], ["Sb", "4c", 0, 0.6086, 0.25], ["N", "4c", 0, 0.2252, 0.25]], "relaxed_in": "r²SCAN+rVV10", "starting_structure": "a calculated one from the Alexandria database"}, "values": {"sites": {"Sb": {"isomer_shift_mm_per_s": 1.5, "quadrupole_coupling_mm_per_s": 2.76, "Vzz_1e21_V_per_m2": -6.29, "asymmetry": 0.62, "Vzz_axis": "along b (towards a neighbouring La)", "contact_hyperfine_field_T": null}}}, "ground_state": {"method": "r²SCAN+rVV10", "program": "dft", "energy_above_hull_meV_per_atom": 76, "magnetic_order": "ferromagnetic"}, "notes_on_the_results": {"notes": ["At Sb the calculation gives a contact hyperfine field of −3.6 T, counted as positive along the crystal's net spin moment.", "By Löwdin's projections, Sb's valence shell holds 1.51 s and 3.85 p electrons, of which the p orbital along the axis of Vzz holds 1.29 electrons, and the two across it 1.28 each on average. These counts move charge from anions to cations, so they compare only between sites with like neighbours, and to about 0.03 electron. In our tests an imbalance of under 0.2 electron followed the gradient poorly. In a few test crystals an s electron was worth about −19 mm/s of shift, and a p electron +1.", "The remaining notes are on the crystal's structure and ground state.", "Started from a learned potential's guess instead, DFT relaxes the crystal into another form, with space group Cmcm and 28.53 Å³ per atom, which is 3 meV per atom lower."]}, "run_times": {"this_property": ["r²SCAN+rVV10 single point with electric field gradients, 2 runs (14 atoms, spin-polarised): 81 s (216 k-points) and 2.3 min (480 k-points) on 16 vCPUs (AMD EPYC).", "r²SCAN+rVV10 single point (14 atoms, 240 k-points, spin-polarised): 89 s on 16 vCPUs (AMD EPYC).", "Together these used 83 vCPU-minutes."]}}